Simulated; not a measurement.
{"formula": "Nb8C3N2", "space_group": "C2/m", "property": "relaxed structure and formation energy", "method": {"name": "r²SCAN", "program": "dft", "known_error": "On alloys and other crystals with few anions or none in our tests, it missed measured formation enthalpies by 0.05 eV per atom and volumes by 1.5% on average. Its competing phases and elements may have used any of our builds. Put on one zero, their energies agreed within 0.13 meV per atom in nine of ten, but about one magnetic run in fifty ended in another state."}, "notes": ["A learned potential took the relaxation's first steps, and DFT finished it. No distortion of lower symmetry was looked for, except any that an order of spins or orbitals brings, so the crystal may be unstable against one.", "The hull is built from a list of measured and predicted phases of these elements, in the same method. Most of those were relaxed by a learned potential and then loosely by DFT, which in a few left the potential's cell as it was.", "In our tests the cohesive energies of 22 transition metals missed by 0.4 eV per atom on average, and a compound carries its elements' errors in proportion.", "The states at the Fermi level are averaged over about 0.1 eV.", "A label such as Nb1 counts that element's sites, in the structure's order.", "The formation energy is relative to bcc Nb, graphite and N₂ molecules.", "Our list of phases has no other structure of this formula, so none was compared."], "structure": {"cell": {"a": 10.001, "b": 6.207, "c": 5.451, "beta": 90.46}, "sites": [["Nb", "4i", 0.1255, 0, 0.3294], ["Nb", "4i", 0.3714, 0, 0.6545], ["Nb", "8j", 0.1251, 0.2458, 0.8377], ["C", "2a", 0, 0, 0], ["C", "4h", 0, 0.2493, 0.5], ["N", "4i", 0.2656, 0, 0.9974]], "relaxed_in": "r²SCAN", "before_relaxation": {"source": "a calculated one from the Alexandria database", "space_group": "C2/m", "cell": {"a": 10.075, "b": 6.242, "c": 5.483, "beta": 90.52}, "sites": [["Nb", "4i", 0.1245, 0, 0.3293], ["Nb", "4i", 0.3729, 0, 0.6547], ["Nb", "8j", 0.1258, 0.245, 0.8368], ["C", "2a", 0, 0, 0], ["C", "4h", 0, 0.2492, 0.5], ["N", "4i", 0.2654, 0, 0.9961]]}}, "values": {"formation_energy_eV_per_atom": -0.799, "energy_above_hull_meV_per_atom": 52, "cohesive_energy_eV_per_atom": 7.25, "band_gap_eV": 0.0, "states_at_fermi_level_per_eV_per_atom": 0.33, "unenhanced_sommerfeld_coefficient_mJ_per_K2_per_mol_of_atoms": 0.79, "density_g_per_cm3": 7.92, "volume_Å3_per_atom": 13.01, "magnetic_order": "none", "dimensions_of_bonding": 3, "is_polar": false, "nearest_neighbours_Å": {"Nb–N": 2.12, "Nb–C": 2.17}, "neighbours": {"Nb1": "3 C (1 at 2.18 and 2 at 2.20 Å), 1 N at 2.30 Å and 12 Nb at 3.02 to 3.16 Å", "Nb2": "1 N at 2.15 Å, 2 C at 2.19 Å and 12 Nb at 3.02 to 3.19 Å", "Nb3": "2 N at 2.12 and 2.25 Å, 2 C at 2.17 and 2.22 Å and 12 Nb at 3.05 to 3.19 Å", "C1": "6 Nb (4 at 2.17 and 2 at 2.18 Å)", "C2": "6 Nb (2 at 2.19, 2 at 2.20 and 2 at 2.22 Å)", "N": "6 Nb at 2.12 to 2.30 Å"}, "lowest_mixture_of_other_formulas": [{"formula": "Nb2N", "space_group": "P-31m", "share_of_atoms": 0.462, "formation_energy_eV_per_atom": -1.052, "structure_is_from": "the Materials Project"}, {"formula": "Nb6C5", "space_group": "P3_112", "share_of_atoms": 0.423, "formation_energy_eV_per_atom": -0.702, "structure_is_by_analogy": true}, {"formula": "Nb2C", "space_group": "Pnma", "share_of_atoms": 0.115, "formation_energy_eV_per_atom": -0.591, "structure_is_from": "the Materials Project"}], "energy_above_that_mixture_meV_per_atom": 52}, "notes_on_the_results": {"notes": ["Through its 3 C and 1 N, Nb1 shares edges with 5 Nb, and corners with 10 Nb (Nb–N/C–Nb 89 to 180°). Through its 2 C and 1 N, Nb2 shares an edge with 1 Nb, and corners with 13 Nb (Nb–N/C–Nb 89 to 178°). Through its 2 C and 2 N, Nb3 shares edges with 4 Nb, and corners with 12 Nb (Nb–N/C–Nb 89 to 180°).", "No lower state came from starting with parallel spins."]}, "run_times": {"relaxation_and_ground_state": ["The learned potential PET-MAD, first guess at the structure, which DFT may not use (13 atoms): 15 s on 4 vCPUs (AMD EPYC).", "r²SCAN single point, 2 runs (13 atoms): 14 s (192 k-points, light settings) and 17 s (50 k-points, spin-polarised) on 4 vCPUs (Intel Xeon).", "r²SCAN single point, 3 runs (13 atoms): from 6 s to 22 s (both of those: 192 k-points, spin-polarised, light settings) on 16 vCPUs, summing to 42 s.", "r²SCAN relaxation (13 atoms, 240 k-points, 6 steps): 11 s on 16 vCPUs (AMD EPYC).", "r²SCAN single point with band energies (13 atoms, 256 k-points, bands at 370 k-points): 11 s on 16 vCPUs (AMD EPYC).", "Together these used 20 vCPU-minutes."]}}